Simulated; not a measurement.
{"formula": "Mg3Sb2", "space_group": "P-3m1", "property": "point defect", "of": {"defect": "Tm on Mg's site", "site": ["Mg", "1a", 0, 0, 0]}, "method": {"name": "r²SCAN+rVV10 supercell at one k-point, searched from several starting structures in PBEsol, corrected for its size, and set against HSE06's band edges, with the 4f electrons of Tm held in the core, as many as Tm³⁺ has", "program": "VASP 6.6.1, with our DFT code for the band edges and the permittivity, and pydefect 0.10.1 for the correction", "known_error": "This sort of defect wasn't checked systematically, but donors' levels deeper than 0.1 eV were 0.4 eV from measured ones on average, and anion vacancies' 0.6 eV; any level at which the 4f shell of Tm gains or loses an electron is missing, and so is any charge that needs one; formation energies were 0.5 eV off for Schottky and Frenkel pairs, nearly all in halides, and a like calculation of neutral oxygen vacancies was 0.8 eV off."}, "notes": ["Charges from +1 to −1 were calculated, in a supercell of 50 atoms whose images lie 10.7 Å apart. There, at one mean-value k-point, away from Γ, VASP relaxed eleven defect structures with PBEsol, and then, with r²SCAN+rVV10, the best at each charge that the defect held. A relaxation stops, often at its first step in the second functional, once it is predicted to gain under 4 meV more in the first or 8 meV in the second, and that gain is counted. One that runs out of steps may have up to 50 meV left. The size correction (after Kumagai and Oba) uses a static permittivity of 25 to 27 by axis. Of two sites it is on the one that is lowest at a charge of +1, by 0.79 eV in PBEsol. Its other charges were started only there, and on another site its levels may differ.", "The remaining notes are on the crystal's structure and ground state.", "A real form can lie above another if it is made at high pressure or temperature. DFT can also misrank two forms, as r²SCAN puts rutile above anatase, and hcp Co above bcc.", "Without spin–orbit coupling, a narrow gap in r²SCAN+rVV10 of a compound of Sb, Te, Hg or Tl can be too wide as well as too narrow.", "With spin–orbit coupling a gap in r²SCAN+rVV10 is usually too narrow, so it needn't be nearer the real one than the gap without."], "caution": "Some of these results are doubtful; see the notes after them.", "values": {"host_band_gap_eV": 0.62, "stable_charges": [1, 0], "transition_levels": [{"charges": "+1/0", "above_valence_band_eV": 0.59, "below_conduction_band_eV": 0.03, "kind": "probably a shallow donor"}], "formation_energy_with_fermi_level_at_valence_band_top_eV": {"+1": -0.31, "0": 0.28}, "formation_energy_with_fermi_level_in_mid_gap_eV": 0.0, "growth_for_these_energies": {"favours_the_defect": "most", "chemical_potentials_from_elements_at_0_K_eV": {"Tm": -1.44, "Mg": 0.0}, "in_equilibrium_with": ["elemental Mg", "solid TmSb from the Materials Project"]}, "unpaired_electrons_outside_4f_shells": {"+1": 0, "0": 1}}, "structure": {"cell": {"a": 4.554, "c": 7.216}, "sites": [["Mg", "1a", 0, 0, 0], ["Mg", "2d", "1/3", "2/3", 0.3666], ["Sb", "2d", "1/3", "2/3", 0.7721]], "relaxed_in": "r²SCAN+rVV10", "starting_structure": "a measured one from the Crystallography Open Database"}, "ground_state": {"method": "r²SCAN+rVV10", "program": "our DFT code", "energy_above_hull_meV_per_atom": 7, "magnetic_order": "none"}, "notes_on_the_results": {"notes": ["Aligned by the mean electrostatic potential, HSE06's valence-band top lies 0.16 eV below r²SCAN+rVV10's, and its conduction-band bottom 0.06 eV below r²SCAN+rVV10's, whose gap is 0.52 eV with the supercell's settings. These values leave out spin–orbit coupling, which narrows the ground state's gap by 0.12 eV. Unless it is said below, a deep level stays put while those edges move, so its depth changes by that edge's shift.", "At a charge of 0 the electron has a wide orbital made of the band's own states, so that electron's energy is counted from the conduction-band bottom, and moves with it from r²SCAN to HSE06.", "At a charge of +1, it has 6 Sb at 3.11 Å and 6 Mg at 3.74 to 3.77 Å, where Mg had 6 Sb at 3.10 Å and 6 Mg at 3.73 Å. At a charge of 0, with one unpaired electron, it has 6 Sb at 3.10 Å and 6 Mg at 3.74 Å, where Mg had 6 Sb at 3.10 Å and 6 Mg at 3.73 Å.", "The 4f electrons of Tm are held in the core, so any band edge, level or trapping that they would bring is left out. At a charge of −1 the extra electrons spread widely from each of the search's usual starting structures that settled in PBEsol, whose conduction band lies too low. So four distorted starting structures were relaxed again at a k-point where that band lies 0.35 eV higher. None gave a settled structure with those electrons localised in the gap. A DX centre isn't ruled out.", "With the Fermi level at the valence-band top, the formation energy is 1.08 eV at a charge of −1. By these runs that charge is never stable, and in a larger cell the defect may not keep it.", "With the Fermi level less than 0.31 eV above the valence-band top its energy is below zero, so it would form until it had pushed the Fermi level back.", "The level (+1/0) is probably shallow, since nearly all of its depth is the correction for the cell's size. Only the nearest neighbours are listed, so longer bonds may be left out.", "The remaining notes are on the crystal's structure and ground state.", "The crystal lies 7 meV per atom above another structure of this formula, one from the Materials Project in space group Ia-3."]}, "run_times": {"this_property": ["Our DFT code, r²SCAN single point, 2 runs (5 atoms): 3 s (100 k-points) and 4 s (320 k-points) on 4 vCPUs (AMD EPYC).", "Our DFT code, r²SCAN single point with band energies, 4 runs (5 atoms): from 4 s (240 k-points, bands at 12 k-points) to 7 s (240 k-points, bands at 118 k-points) on 4 vCPUs (AMD EPYC), summing to 23 s.", "Our DFT code, HSE06 single point with band energies (5 atoms, 144 k-points, bands at 2 k-points): 33 s on 16 vCPUs (AMD EPYC).", "Our DFT code, r²SCAN DFPT Γ-point phonons, permittivity and Born charges with their ground state (5 atoms, 144 k-points, 1,152-point k-mesh for the density and further k-points of its own for the field's response): 46 s on 16 vCPUs (AMD EPYC).", "pydefect, finite-size charge corrections, 11 runs: 2 to 3 s each on 4 vCPUs (AMD EPYC), summing to 26 s.", "Its runs, timed or not, include those on the perfect crystal, and any on an element, but not those behind its hull of competing phases."]}}